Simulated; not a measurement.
{"formula": "Ni2BiTe", "space_group": "Pbcm", "property": "orbital make-up of the electronic states", "method": {"name": "r²SCAN, with Löwdin's projections of the states", "program": "our DFT code", "known_error": "In our tests on 61 crystals, our DFT code and VASP agreed within 0.05 eV on a centre and 1 point on a share nine times in ten, but another choice of orbitals often changes a share by 10 to 60% of itself, and typically moves a centre by 0.1 eV, or by 0.3 for an early metal's d and 0.7 for a metal's p."}, "notes": ["Our DFT code projects the states on free atoms' orbitals, made orthogonal by Löwdin's method, and our own script averages over energy, so counts and shares are approximate.", "A shell's centre is the mean energy of the middle 80% of its filled states, over all its element's atoms, and its marks are the means around their 10% and 90% points. Its count includes its share of the bonds, so a formally empty shell has one too.", "Energies are from the Fermi level, and states are counted down to −12 eV, or −17 for Bi 6s, Bi 6p, Te 5s and Te 5p. A shell may have gaps between its marks, so its centre is a mean and needn't be a level. Weight in a distant band can pull a mark far out, and the centre too.", "Densities of states are of both spins, and are converged to about 5%, except beside narrow peaks and in dips. Those at the Fermi level are averaged over about 0.1 eV, so beside a steep edge they take in its tail.", "The rest of the states lies in shells that aren't named, such as most elements' outer s, or in no orbital, as between the atoms. Most metals' empty p shells aren't projected on, so their neighbours' counts and shares take in part of that weight.", "These states are calculated without spin–orbit coupling, which would split Bi 6p and Te 5p."], "values": {"filled_shells": {"Ni 3d": {"electrons_per_atom": 8.9, "centre_eV": -1.87, "lower_mark_eV": -3.4, "upper_mark_eV": -0.8}, "Bi 6s": {"electrons_per_atom": 1.9, "centre_eV": -11.25, "lower_mark_eV": -12.8, "upper_mark_eV": -5.9}, "Bi 6p": {"electrons_per_atom": 3.3, "centre_eV": -3.6, "lower_mark_eV": -6.9, "upper_mark_eV": -1.0}, "Te 5s": {"electrons_per_atom": 1.8, "centre_eV": -12.43, "lower_mark_eV": -13.7, "upper_mark_eV": -7.3}, "Te 5p": {"electrons_per_atom": 4.3, "centre_eV": -4.58, "lower_mark_eV": -6.6, "upper_mark_eV": -1.5}}, "states_at_the_fermi_level_per_eV_per_atom": 0.57, "mean_states_per_eV_per_atom_in_ranges_from_the_fermi_level": {"−1.5 to 0 eV": 1.2, "−0.3 to 0 eV": 0.75, "0 to 0.3 eV": 0.48, "0 to 1.5 eV": 0.46}, "shares_at_the_fermi_level_percent": {"Ni 3d": 55, "Te 5p": 18, "Bi 6p": 16, "Bi 6s": 3, "Te 5s": 2, "the rest": 5}, "states_at_the_fermi_level_per_eV_per_atom_of_its_element": {"Ni 3d": 0.63, "Bi 6s": 0.063, "Bi 6p": 0.37, "Te 5s": 0.051, "Te 5p": 0.41}}, "structure": {"cell": {"a": 8.109, "b": 7.01, "c": 5.267}, "sites": [["Ni", "4c", 0.1096, 0.25, 0], ["Ni", "4c", 0.6426, 0.25, 0], ["Bi", "4d", 0.3786, 0.0902, 0.25], ["Te", "4d", 0.1269, 0.576, 0.25]], "relaxed_in": "r²SCAN", "starting_structure": "a calculated one from the Alexandria database"}, "ground_state": {"method": "r²SCAN", "program": "our DFT code", "energy_above_hull_meV_per_atom": 35, "magnetic_order": "none"}, "notes_on_the_results": {"notes": ["Within 1.5 eV of the Fermi level the density of states, per eV and atom and averaged over about 0.1 eV, is highest (2.32) at −1.25 eV. It stays above half of that from −2.12 to −0.98 eV, which reaches beyond those 1.5 eV. Within 1.5 eV of the Fermi level it is lowest (0.35) at the upper end of that range."]}, "run_times": {"this_property": ["Our DFT code, r²SCAN single point with density of states (16 atoms, 175 k-points, 1,040-point k-mesh for the density of states): 2.0 min on 16 vCPUs (Intel Xeon)."]}}